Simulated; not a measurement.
{"formula": "Zr5Ge2As2", "space_group": "Cmce", "property": "optical response and colour of a metal", "method": {"name": "r²SCAN", "program": "dft", "known_error": "In our tests on 21 metals, its reflectance near 633 nm missed the measured one by 4 percentage points in the median, but by 19 to 28 in copper, TiN and AuAl₂, and in an earlier test by 38 in VN."}, "notes": ["The spectrum is that of independent particles, without local fields or spin–orbit coupling. The free electrons' damping isn't calculated, but taken as 0.1 eV. The transitions between bands are smeared by 0.1 eV, and their lifetimes, which would smooth peaks and dips, are left out.", "A reflectance is a flat surface's at normal incidence, and the colour is that of its mirror reflection in daylight. They and ε are means over polarisations. The film is free-standing and has that mean ε, and the sunlight is AM1.5G. The sphere is far smaller than the wavelength, and a value for a range is a mean over photon energy.", "The lowest plasmon is taken as the first energy at which ε₁ rises through zero with an ε₂ under 2, or under 5 if that zero is sharp. The strongest peak of energy loss can lie far higher. Over 8 eV ε₁ often grazes zero, so the plasmon can be many eV wide, and another zero could have counted. Its energy hasn't been tested against measurement."], "values": {"unscreened_plasma_energy_of_free_electrons_eV": 2.12, "least_unscreened_plasma_energy_over_polarisations_eV": 1.8, "polarisation_of_plasmon_and_onset": "along a", "lowest_plasmon_eV": 18.15, "interband_onset_eV": null, "reflectance_percent": {"450 nm": 40, "550 nm": 43, "633 nm": 46, "650 nm": 47}, "permittivity_at_633_nm": {"ε1": 1.9, "ε2": 14}, "interband_ε2": {"0.5 eV": 67, "0.75 eV": 48, "1 eV": 36, "1.25 eV": 28, "1.5 eV": 21, "2 eV": 14, "3 eV": 12, "5 eV": 11}, "colour_CIELAB": {"L*": 72, "a*": 0, "b*": 3, "C*": 3}, "sunlight_absorbed_by_an_opaque_piece_percent": 48, "daylight_through_a_10_nm_film_percent": 32, "width_of_hyperbolic_range_eV": 0.0, "absorption_of_a_small_sphere_in_water_um2_per_um3": {"400 to 700 nm": 15, "700 to 1350 nm": 6.0}, "mean_interband_ε2_from_800_to_2500_nm": 38}, "structure": {"cell": {"a": 13.665, "b": 7.2, "c": 7.145}, "sites": [["Zr", "4a", 0, 0, 0], ["Zr", "16g", 0.1371, 0.1642, 0.3357], ["Ge", "8f", 0, 0.1313, 0.6305], ["As", "8d", 0.2013, 0, 0]], "relaxed_in": "r²SCAN", "starting_structure": "a calculated one from the Alexandria database"}, "ground_state": {"method": "r²SCAN", "program": "dft", "energy_above_hull_meV_per_atom": 0, "magnetic_order": "none"}, "notes_on_the_results": {"notes": ["The free electrons' plasma energy is 2.12 eV (2.4 along a, 2.2 along b and 1.8 along c). The plasmon is given for light polarised along a, where the crystal conducts best. That polarisation's ε₁ first rises through zero at 0.26 eV, but with an ε₂ of 151 that is too damped to count as a plasmon. The lowest zero that is sharp, or has little loss, is the plasmon at 18.15 eV.", "For light polarised along a, the ε₂ of the transitions between bands is already over 1 at 0.3 eV, the lowest energy that is looked at, so no onset is given. A clear window, in which it stays under 1 just above the plasmon, is looked for only where the plasmon lies under 5 eV.", "At 633 nm, depending on the polarisation, it reflects 45% along a, 45% along b and 48% along c, a contrast of 3 points.", "The absorption of a small sphere of it in water has no strong, clear peak between 0.5 and 5 eV, but rises to 40 μm² per μm³ by 5 eV. The sphere's plasmon needs ε₁ near −3.5 and a small ε₂.", "From 0.3 eV, the lowest energy that is looked at, to 1.95 eV, ε₁ is negative for one polarisation and positive for another, and that is the widest of several such stretches. But to count as hyperbolic it has to be larger in size than ε₂ in both, and no such range is 0.05 eV wide. Within that stretch it comes nearest at 0.60 eV, where ε is −14 + 65i along a, −0.26 + 58i along b and 27 + 63i along c."]}, "run_times": {"this_property": ["r²SCAN single point with independent-particle optics (18 atoms, 200 k-points, 100-point k-mesh for the optics, 270 bands, k·p interpolation between the k-points): 58 s on 16 vCPUs (AMD EPYC)."]}}